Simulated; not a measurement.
{"formula": "Sc3Cu", "space_group": "Pnma", "property": "orbital make-up of the electronic states", "method": {"name": "r²SCAN, with Löwdin's projections of the states", "program": "our DFT code", "known_error": "In our tests on 61 crystals, our DFT code and VASP agreed within 0.05 eV on a centre and 1 point on a share nine times in ten, but another choice of orbitals often changes a share by 10 to 60% of itself, and typically moves a centre by 0.1 eV, or by 0.3 for an early metal's d and 0.7 for a metal's p."}, "notes": ["Our DFT code projects the states on free atoms' orbitals, made orthogonal by Löwdin's method, and our own script averages over energy, so counts and shares are approximate.", "A shell's centre is the mean energy of the middle 80% of its filled states, over all its element's atoms, and its marks are the means around their 10% and 90% points. Its count includes its share of the bonds, so a formally empty shell has one too.", "Energies are from the Fermi level, and states are counted down to −12 eV, or −17 for Sc 3d. A shell may have gaps between its marks, so its centre is a mean and needn't be a level. Weight in a distant band can pull a mark far out, and the centre too.", "Densities of states are of both spins, and are converged to about 5%, except beside narrow peaks and in dips. Those at the Fermi level are averaged over about 0.1 eV, so beside a steep edge they take in its tail.", "The rest of the states lies in shells that aren't named, such as most elements' outer s, or in no orbital, as between the atoms. Most metals' empty p shells aren't projected on, so their neighbours' counts and shares take in part of that weight.", "The d shell of Sc is wide enough to take in part of the neighbours' states, so its weight in the filled states and at the Fermi level can be too high."], "structure": {"cell": {"a": 6.253, "b": 8.831, "c": 6.062}, "sites": [["Sc", "4c", 0.0163, 0.25, 0.1123], ["Sc", "8d", 0.2118, 0.0566, 0.7089], ["Cu", "4c", 0.4441, 0.25, 0.9736]], "relaxed_in": "r²SCAN", "starting_structure": "a calculated one from the Alexandria database"}, "values": {"filled_shells": {"Sc 3d": {"electrons_per_atom": 1.9, "centre_eV": -1.13, "lower_mark_eV": -3.3, "upper_mark_eV": -0.2}, "Cu 3d": {"electrons_per_atom": 9.6, "centre_eV": -3.46, "lower_mark_eV": -3.6, "upper_mark_eV": -3.3}}, "states_at_the_fermi_level_per_eV_per_atom": 0.38, "mean_states_per_eV_per_atom_in_ranges_from_the_fermi_level": {"−1.5 to 0 eV": 0.9, "−0.3 to 0 eV": 0.94, "0 to 0.3 eV": 0.36, "0 to 1.5 eV": 1.31}, "shares_at_the_fermi_level_percent": {"Sc 3d": 74, "Cu 3d": 3, "the rest": 24}, "states_at_the_fermi_level_per_eV_per_atom_of_its_element": {"Sc 3d": 0.38, "Cu 3d": 0.039}}, "ground_state": {"method": "r²SCAN", "program": "our DFT code", "energy_above_hull_meV_per_atom": 20, "magnetic_order": "none"}, "notes_on_the_results": {"notes": ["Within 1.5 eV of the Fermi level the density of states, per eV and atom and averaged over about 0.1 eV, is highest (2.36) at +0.90 eV. Within 1.5 eV of the Fermi level it is lowest (0.31) at +0.10 eV."]}, "run_times": {"this_property": ["Our DFT code, r²SCAN single point with density of states (16 atoms, 144 k-points, 968-point k-mesh for the density of states): 55 s on 16 vCPUs (AMD EPYC)."]}}